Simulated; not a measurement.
{"series": "Responses to fields and strains: Hf0.5Zr0.5O2 with n Ca on cation sites and n anion vacancies, in a cell of 32 formula units, as a (001) film at -2% strain", "what_changes": "the number n", "about": "These values are gathered from the members' own records, and the series may have further members that aren't given here. A pair of members is compared in the methods that have both. The methods disagree on it if two put it in opposite orders, each by more than any stated margin, and it's otherwise too close to tell if one is within that margin. Signs are counted likewise. A percentage is null where the mean size is within the margin. Agreement between methods doesn't show that they're right.", "quantities": [{"quantity": "the polar phase's static permittivity normal to the film", "methods_and_checks": ["DFT, for one domain at 0 K, from structures that the learned potential PET-MAD proposed. Each functional has its own relaxations. Against measurements, the static permittivity of stress-free cells in r²SCAN+rVV10 had errors of −31 to +145% (8 values) in HfO2 and its alloys and −11 to +27% (6 values) in ZrO2 and its alloys."], "members": [{"member": "n = 0 (Hf16Zr16O64)", "r²SCAN+rVV10": 22.9, "r²SCAN": 23.4, "PBEsol": 23.7, "LDA": 22.4}, {"member": "n = 1 (Zr16Hf15CaO63)", "r²SCAN+rVV10": 24.3, "r²SCAN": 24.6, "PBEsol": 25.1, "LDA": 24.5}, {"member": "n = 2 (Hf15Zr15Ca2O62)", "r²SCAN+rVV10": 25.5, "r²SCAN": 25.5, "PBEsol": 26.3, "LDA": 28.6}], "agreement": {"margin": 0.3, "all methods": {"on_each_member's_sign": {"agree": 3, "disagree": 0}, "on_each_pair's_order": {"agree": 3, "disagree": 0}}, "r²SCAN against r²SCAN+rVV10": {"on_each_member's_sign": {"agree": 3, "disagree": 0}, "on_each_pair's_order": {"agree": 3, "disagree": 0}, "mean_difference": 0.267, "mean_absolute_difference_as_percent_of_the_mean_size": 1.1, "mean_absolute_difference_in_changes_between_members_as_percent_of_their_mean_size": 19.2}, "PBEsol against r²SCAN+rVV10": {"on_each_member's_sign": {"agree": 3, "disagree": 0}, "on_each_pair's_order": {"agree": 3, "disagree": 0}, "mean_difference": 0.8, "mean_absolute_difference_as_percent_of_the_mean_size": 3.3, "mean_absolute_difference_in_changes_between_members_as_percent_of_their_mean_size": 0.0}, "LDA against r²SCAN+rVV10": {"on_each_member's_sign": {"agree": 3, "disagree": 0}, "on_each_pair's_order": {"agree": 3, "disagree": 0}, "mean_difference": 0.933, "mean_absolute_difference_as_percent_of_the_mean_size": 5.2, "mean_absolute_difference_in_changes_between_members_as_percent_of_their_mean_size": 138.5}}}, {"quantity": "the polar phase's e33, in C/m²", "methods_and_checks": ["DFT, for one domain at 0 K, from structures that the learned potential PET-MAD proposed. Each functional has its own relaxations. Signs are for an axis along the polarisation, as counted from the fluorite structure. This quantity wasn't checked against measurements in HfO2 or ZrO2."], "members": [{"member": "n = 0 (Hf16Zr16O64)", "r²SCAN+rVV10": -0.9, "r²SCAN": -0.71, "PBEsol": -0.82, "LDA": -1.05}, {"member": "n = 1 (Zr16Hf15CaO63)", "r²SCAN+rVV10": -0.81, "r²SCAN": -0.58, "PBEsol": -0.71, "LDA": -0.96}, {"member": "n = 2 (Hf15Zr15Ca2O62)", "r²SCAN": -0.45, "PBEsol": -0.57, "LDA": -0.72}]}, {"quantity": "the polar phase's d33 with its plane clamped, in pm/V", "methods_and_checks": ["DFT, for one domain at 0 K, from structures that the learned potential PET-MAD proposed. Each functional has its own relaxations. Signs are for an axis along the polarisation, as counted from the fluorite structure. This quantity wasn't checked against measurements in HfO2 or ZrO2."], "members": [{"member": "n = 0 (Hf16Zr16O64)", "r²SCAN+rVV10": -2.13, "r²SCAN": -1.66, "PBEsol": -2.01, "LDA": -2.47}, {"member": "n = 1 (Zr16Hf15CaO63)", "r²SCAN+rVV10": -1.96, "r²SCAN": -1.4, "PBEsol": -1.77, "LDA": -2.28}, {"member": "n = 2 (Hf15Zr15Ca2O62)", "r²SCAN": -1.12, "PBEsol": -1.46}]}, {"quantity": "the tetragonal phase's static permittivity normal to the film, with its fourfold axis along the film's normal", "methods_and_checks": ["DFT, for one domain at 0 K, from structures that the learned potential PET-MAD proposed. Each functional has its own relaxations. Against measurements, the static permittivity of stress-free cells in r²SCAN+rVV10 had errors of −31 to +145% (8 values) in HfO2 and its alloys and −11 to +27% (6 values) in ZrO2 and its alloys."], "members": [{"member": "n = 0 (Hf16Zr16O64)", "r²SCAN+rVV10": 17.3, "r²SCAN": 17.2, "PBEsol": 18.5, "LDA": 18.8}, {"member": "n = 1 (Zr16Hf15CaO63)", "r²SCAN+rVV10": 19.2, "r²SCAN": 19.4, "PBEsol": 20.5, "LDA": 20.3}, {"member": "n = 2 (Hf15Zr15Ca2O62)", "note": "In every method the tetragonal cell has distorted with the cell's own period, and only 40 to 44% of the Hf and Zr that could have eight bonds keep them. That can halve its permittivity.", "r²SCAN+rVV10": 24.6, "r²SCAN": 24.9, "PBEsol": 25.7, "LDA": 24.4}], "agreement": {"margin": 0.2, "all methods": {"on_each_member's_sign": {"agree": 3, "disagree": 0}, "on_each_pair's_order": {"agree": 3, "disagree": 0}}, "r²SCAN against r²SCAN+rVV10": {"on_each_member's_sign": {"agree": 3, "disagree": 0}, "on_each_pair's_order": {"agree": 3, "disagree": 0}, "mean_difference": 0.133, "mean_absolute_difference_as_percent_of_the_mean_size": 1.0, "mean_absolute_difference_in_changes_between_members_as_percent_of_their_mean_size": 5.5}, "PBEsol against r²SCAN+rVV10": {"on_each_member's_sign": {"agree": 3, "disagree": 0}, "on_each_pair's_order": {"agree": 3, "disagree": 0}, "mean_difference": 1.2, "mean_absolute_difference_as_percent_of_the_mean_size": 5.9, "mean_absolute_difference_in_changes_between_members_as_percent_of_their_mean_size": 2.7}, "LDA against r²SCAN+rVV10": {"on_each_member's_sign": {"agree": 3, "disagree": 0}, "on_each_pair's_order": {"agree": 3, "disagree": 0}, "mean_difference": 0.8, "mean_absolute_difference_as_percent_of_the_mean_size": 4.6, "mean_absolute_difference_in_changes_between_members_as_percent_of_their_mean_size": 23.3}}}, {"quantity": "the monoclinic phase's static permittivity normal to the film, with its long axis (when stress-free) along the film's normal and its twofold axis in the film's plane", "methods_and_checks": ["DFT, for one domain at 0 K, from structures that the learned potential PET-MAD proposed. Each functional has its own relaxations. Against measurements, the static permittivity of stress-free cells in r²SCAN+rVV10 had errors of −31 to +145% (8 values) in HfO2 and its alloys and −11 to +27% (6 values) in ZrO2 and its alloys."], "members": [{"member": "n = 0 (Hf16Zr16O64)", "r²SCAN+rVV10": 15.1, "r²SCAN": 15.4, "PBEsol": 15.6, "LDA": 14.9}, {"member": "n = 1 (Zr16Hf15CaO63)", "r²SCAN+rVV10": 15.1, "r²SCAN": 15.4, "PBEsol": 15.7, "LDA": 14.9}, {"member": "n = 2 (Hf15Zr15Ca2O62)", "r²SCAN+rVV10": 15.2, "r²SCAN": 15.4, "PBEsol": 15.7, "LDA": 14.9}], "agreement": {"margin": 0.2, "all methods": {"on_each_member's_sign": {"agree": 3, "disagree": 0}, "on_each_pair's_order": {"agree": 0, "disagree": 0, "too_close_to_tell": 3}}, "r²SCAN against r²SCAN+rVV10": {"on_each_member's_sign": {"agree": 3, "disagree": 0}, "on_each_pair's_order": {"agree": 0, "disagree": 0, "too_close_to_tell": 3}, "mean_difference": 0.267, "mean_absolute_difference_as_percent_of_the_mean_size": 1.8, "mean_absolute_difference_in_changes_between_members_as_percent_of_their_mean_size": null}, "PBEsol against r²SCAN+rVV10": {"on_each_member's_sign": {"agree": 3, "disagree": 0}, "on_each_pair's_order": {"agree": 0, "disagree": 0, "too_close_to_tell": 3}, "mean_difference": 0.533, "mean_absolute_difference_as_percent_of_the_mean_size": 3.5, "mean_absolute_difference_in_changes_between_members_as_percent_of_their_mean_size": null}, "LDA against r²SCAN+rVV10": {"on_each_member's_sign": {"agree": 3, "disagree": 0}, "on_each_pair's_order": {"agree": 0, "disagree": 0, "too_close_to_tell": 3}, "mean_difference": -0.233, "mean_absolute_difference_as_percent_of_the_mean_size": 1.5, "mean_absolute_difference_in_changes_between_members_as_percent_of_their_mean_size": null}}}]}